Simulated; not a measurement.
{"formula": "Ba2ZnF6", "space_group": "I4/mmm", "property": "Seebeck coefficient against doping and temperature", "of": {"carriers": "electrons"}, "method": {"name": "Boltzmann equation at a constant relaxation time, on r²SCAN's bands with spin–orbit coupling", "program": "The DFT code and BoltzTraP2 26.3.1"}, "notes": ["BoltzTraP2 interpolated the bands from 148 k-points that symmetry leaves distinct, and misses further points near the edges by about 1 meV.", "Each mass is that of one parabolic band with as many electrons and the same conductivity or Seebeck coefficient.", "The values without an axis are for grains of all orientations side by side.", "While one sign of carrier conducts, the coefficient depends on how the relaxation time changes with energy, and not on its length. The second set of values has scattering in proportion to the density of states, which in doped crystals missed measurements by more, nearly always falling short, and sometimes had the wrong sign.", "The highest power factor is sought among the dopings of 10¹⁷ to 10²¹ per cm³ that give the coefficient the carriers' own sign, and leave the Fermi level within 0.5 eV of the gap.", "Doping only moves the Fermi level in the static crystal's bands, which is crude at 10²¹ per cm³. Phonon drag and polarons are left out, and whether the crystal can be so doped or so heated isn't calculated.", "The remaining notes are on the crystal's structure and ground state.", "The gap of a halide in r²SCAN is typically 25 to 35% too narrow, by our tests."], "caution": "Some of these results are doubtful; see the notes after them.", "structure": {"cell": {"a": 4.122, "c": 15.965}, "sites": [["Ba", "4e", 0, 0, 0.3496], ["Zn", "2a", 0, 0, 0], ["F", "4c", 0, 0.5, 0], ["F", "4d", 0, 0.5, 0.25], ["F", "4e", 0, 0, 0.1212]], "relaxed_in": "r²SCAN", "starting_structure": "a calculated one from the Materials Project"}, "values": {"net_doping_per_cm3": [1e+18, 1e+19, 1e+20, 1e+21], "seebeck_coefficient_microvolt_per_K": {"300 K": [-426, -234, -81, -19], "600 K": [-518, -321, -143, -38], "900 K": [-572, -375, -188, -56]}, "seebeck_coefficient_with_scattering_by_density_of_states_microvolt_per_K": {"300 K": [-375, -188, -51, -13], "600 K": [-465, -270, -98, -21], "900 K": [-516, -319, -136, -31]}, "seebeck_coefficient_by_axis_microvolt_per_K": {"a": {"300 K": [-428, -235, -82, -24], "600 K": [-521, -325, -147, -46], "900 K": [-578, -381, -195, -65]}, "c": {"300 K": [-423, -231, -76, 10], "600 K": [-509, -313, -131, 10], "900 K": [-554, -357, -166, 4]}}, "conductivity_over_relaxation_time_1e18_per_ohm_m_s": {"300 K": [0.046, 0.46, 4.4, 31], "600 K": [0.044, 0.44, 4.2, 30], "900 K": [0.042, 0.42, 4.0, 30]}, "conductivity_over_relaxation_time_by_axis_1e18_per_ohm_m_s": {"a": {"300 K": [0.049, 0.49, 4.7, 40], "600 K": [0.048, 0.48, 4.6, 39], "900 K": [0.046, 0.46, 4.5, 39]}, "c": {"300 K": [0.04, 0.4, 3.7, 13], "600 K": [0.037, 0.37, 3.4, 12], "900 K": [0.033, 0.33, 3.0, 12]}}, "fermi_level_above_the_conduction_band_bottom_eV": {"300 K": [-0.06, 0.0, 0.12, 0.49], "600 K": [-0.18, -0.06, 0.1, 0.49], "900 K": [-0.32, -0.14, 0.07, 0.48]}, "conductivity_mass_in_electron_masses": {"300 K": [0.61, 0.61, 0.64, 0.92], "600 K": [0.64, 0.64, 0.67, 0.93], "900 K": [0.67, 0.68, 0.7, 0.95]}, "seebeck_mass_in_electron_masses": {"300 K": [0.59, 0.6, 0.61, 0.64], "600 K": [0.6, 0.6, 0.61, 0.64], "900 K": [0.61, 0.61, 0.62, 0.63]}, "highest_power_factor_over_relaxation_time_1e10_W_per_m_K2_s": {"300 K": 3.2, "600 K": 8.6, "900 K": 15}, "doping_at_that_power_factor_per_cm3": {"300 K": 4e+19, "600 K": 1e+20, "900 K": 2e+20}, "seebeck_coefficient_at_that_power_factor_microvolt_per_K": {"300 K": -130, "600 K": -135, "900 K": -142}, "gap_of_these_bands_eV": 5.71}, "ground_state": {"method": "r²SCAN", "program": "dft", "energy_above_hull_meV_per_atom": 4, "magnetic_order": "none"}, "notes_on_the_results": {"notes": ["The bands have a gap of 5.71 eV, against a gap of 5.71 eV without spin–orbit coupling.", "Within 0.3 eV of their bottom, the conduction bands have minima at Γ (one valley)."], "on_the_method": {"known_error": "In our only tests with gaps over 1 eV in r²SCAN, on three oxides and TiCoSb, whose gaps reach 2.2 eV, it fell short of all 14 measured coefficients, typically by a third."}}, "run_times": {"this_property": ["r²SCAN+SOC single point with band energies, 2 runs (9 atoms, 64 k-points): 8 s (bands at 48 k-points) and 19 s (bands at 137 k-points) on 16 vCPUs (AMD EPYC).", "r²SCAN+SOC single point with band energies (9 atoms, 64 k-points, bands at 3 k-points): 9 s on 4 vCPUs (AMD EPYC).", "BoltzTraP2, band interpolation and Boltzmann transport (9 atoms, 5 bands, 148 irreducible k-points): 7 s on 4 vCPUs (AMD EPYC).", "BoltzTraP2, band interpolation and search for valleys (9 atoms, 5 bands, 148 irreducible k-points): 5 s on 4 vCPUs (AMD EPYC).", "Together these used 8.6 vCPU-minutes."]}}